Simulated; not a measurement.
{"formula": "LaMgAuZn", "space_group": "F-43m", "property": "Bader charges", "method": {"name": "r²SCAN, with Bader's analysis of the density", "program": "our DFT code", "known_error": "In our tests on over 100 crystals, our DFT code's and VASP's mean charges of an element differed by 0.01 e in the median, and by about 0.3 e at most, in perchlorates, where our DFT code's match a calculation with all the electrons."}, "notes": ["A Bader charge is not an oxidation state: in a salt it's usually smaller, and in an alloy it also counts how the atoms share the space.", "Our own script averages the atoms' charges, and gives any maximum of the density on a bond between two like atoms of a non-metal or metalloid to those atoms.", "Electrons between the atoms, as in an electride, count as an atom's unless the density has a maximum there.", "The values leave out spin–orbit coupling."], "values": {"mean_charges_e": {"La": 1.38, "Mg": 1.44, "Au": -1.87, "Zn": -0.95}, "mean_basin_volumes_Å3": {"La": 22.0, "Mg": 8.0, "Au": 34.1, "Zn": 25.9}}, "structure": {"cell": {"a": 7.111}, "sites": [["La", "4a", 0, 0, 0], ["Mg", "4b", 0.5, 0.5, 0.5], ["Au", "4c", 0.25, 0.25, 0.25], ["Zn", "4d", 0.75, 0.75, 0.75]], "relaxed_in": "r²SCAN", "starting_structure": "a calculated one from the Alexandria database"}, "ground_state": {"method": "r²SCAN", "program": "our DFT code", "energy_above_hull_meV_per_atom": 55, "magnetic_order": "none"}, "run_times": {"this_property": ["Our DFT code, r²SCAN single point with Bader charges (4 atoms, 13×13×13 k-mesh): 14 s on 4 vCPUs (AMD EPYC)."]}}